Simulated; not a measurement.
{"formula": "Sr2NiO3F", "space_group": "I4mm", "property": "band gap", "method": {"name": "HSE06, without phonons or spin–orbit coupling", "program": "dft", "known_error": "In our tests HSE06 and r²SCAN disagreed on which magnets are half-metals, as on Co₂MnSi and Co₂FeSi, and we have no test of one spin's gap against measurement."}, "notes": ["HSE06 exaggerates a metal's splitting of the spins, and can make a half-metal of one that really has no such gap, or no moments.", "The calculation keeps the crystal's symmetry, so it could miss a gap that needs orbitals or charges to order, or atoms to pair.", "The remaining notes are on the crystal's structure and ground state.", "r²SCAN+U can choose the wrong magnetic order, or give one to a crystal that really has none."], "caution": "The crystal's structure or ground state is in some doubt; see the notes after the results.", "structure": {"cell": {"a": 3.774, "c": 13.013}, "sites": [["Sr", "2a", 0, 0, 0], ["Sr", "2a", 0, 0, 0.2741], ["Ni", "2a", 0, 0, 0.6194], ["O", "2a", 0, 0, 0.4674], ["O", "4b", 0, 0.5, 0.1408], ["F", "2a", 0, 0, 0.8106]], "relaxed_in": "r²SCAN+U (U = 2.4 eV on Ni)", "starting_structure": "a calculated one from the Materials Project"}, "values": {"band_gap_eV": 0.0, "gap_of_one_spin_eV": 2.51, "sizes_of_the_largest_moments_within_atomic_spheres_μB": {"Ni": 1.01, "O": 0.11}}, "ground_state": {"method": "r²SCAN+U", "program": "dft", "energy_above_hull_meV_per_atom": 36, "band_gap_eV": 0.0, "magnetic_order": "ferromagnetic", "kind_of_order_is_decided_in_this_method": false}, "notes_on_the_results": {"notes": ["The valence and conduction bands overlap, by at least 0.06 eV.", "It is a half-metal in HSE06: the minority spin has a gap of 2.51 eV, with the Fermi level about 0.1 eV above the gap's lower edge.", "In r²SCAN+U it is a half-metal too.", "The remaining notes are on the crystal's structure and ground state.", "The magnetic order is undecided, since the lowest states are too close to rank with confidence.", "The Ni ions lie on a symmetry axis and, by a rough count from the net moment, may have their d level partly filled. Uniform strains that split it led to no clearly lower state, but no run started from a Jahn–Teller distortion that alternates from ion to ion. So r²SCAN+U could have missed a gap that needs such a distortion, or an order of the orbitals or charges.", "The crystal comes out as a metal with its U, which suits insulators: a U favours moments, and an order of charges or orbitals that would open a gap can be missed."]}, "run_times": {"this_property": ["HSE06 single point with band energies, 2 runs (7 atoms, 147 k-points, bands at 9 k-points, spin-polarised): 27 to 30 s each on 16 vCPUs (AMD EPYC).", "PBEsol+U single point, 2 runs (7 atoms, 32 k-points, spin-polarised): 5 s each on 4 vCPUs (AMD EPYC).", "PBEsol+U search for the lowest filling of the orbitals (7 atoms, 32 k-points, spin-polarised, light settings): 6 s on 4 vCPUs (AMD EPYC).", "Together these used 16 vCPU-minutes."]}}